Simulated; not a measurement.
{"formula": "AgPt(PO4)2", "space_group": "P-1", "property": "relaxed structure and formation energy", "method": {"name": "r²SCAN", "program": "our DFT code", "known_error": "On oxides and halides in our tests, it missed measured formation enthalpies by 0.07 eV per atom and volumes by 1% on average. Its competing phases and elements may have used any of our builds. Put on one zero, their energies agreed within 0.13 meV per atom in nine of ten, but about one magnetic run in fifty ended in another state."}, "notes": ["The values with spin–orbit coupling rest on a further run, with no atom moved and the spins started along c. All the others leave it out. In our tests on six compounds, our DFT code and VASP differed by 0.01 eV per atom on average in the coupling's effect on the formation energy.", "The hull is built from a list of measured and predicted phases of these elements, in the same method. Most of those were relaxed by a learned potential and then loosely by DFT, which in a few left the potential's cell as it was.", "In our tests the cohesive energies of 22 transition metals missed by 0.4 eV per atom on average, and a compound carries its elements' errors in proportion.", "The states at the Fermi level are averaged over about 0.1 eV.", "A label such as O1 counts that element's sites, in the structure's order.", "The formation energy is relative to fcc Ag, fcc Pt, black P (measured enthalpies usually start from red P or else from white P, which lies higher) and O₂ molecules.", "Our list of phases has no other structure of this formula, so none was compared.", "Without a U, r²SCAN can turn an insulating oxide or halide with moments into a metal.", "r²SCAN can give a metal moments that are too large, or that the real one lacks, and can choose the wrong order."], "values": {"formation_energy_eV_per_atom": -1.474, "energy_above_hull_meV_per_atom": 64, "cohesive_energy_eV_per_atom": 4.64, "band_gap_eV": 0.0, "states_at_fermi_level_per_eV_per_atom": 0.27, "unenhanced_sommerfeld_coefficient_mJ_per_K2_per_mol_of_atoms": 0.63, "density_g_per_cm3": 5.2, "volume_Å3_per_atom": 13.11, "magnetic_order": "ferromagnetic", "kind_of_order_is_decided_in_this_method": true, "net_moment_μB_per_formula_unit": 1.0, "formation_energy_with_spin_orbit_eV_per_atom": -1.485, "band_gap_with_spin_orbit_eV": 0.0, "states_at_fermi_level_with_spin_orbit_per_eV_per_atom": 0.34, "dimensions_of_bonding": 3, "is_polar": false, "nearest_neighbours_Å": {"P–O": 1.52, "Pt–O": 1.98, "Ag–O": 2.08}, "neighbours": {"Ag": "2 O at 2.08 Å (180° apart) [2 more O at 3.06 Å]", "Pt": "6 O at 1.98 Å [PtO₆ octahedron, angles 86 to 94°]", "P": "4 O (1 at 1.52, 1 at 1.54 and 2 at 1.55 Å)", "O1, O2 and O4": "1 P at 1.54 to 1.55 Å and 1 Pt at 1.98 Å (P–O–Pt 130 to 131°)", "O3": "1 P at 1.52 Å and 1 Ag at 2.08 Å (P–O–Ag 115°)"}, "lowest_mixture_of_other_formulas": [{"formula": "PtP2O7", "space_group": "P2_1/c", "share_of_atoms": 0.556, "formation_energy_eV_per_atom": -1.771, "structure_is_from": "the Materials Project"}, {"formula": "Ag3P2O7", "space_group": "C2/c", "share_of_atoms": 0.333, "formation_energy_eV_per_atom": -1.503, "structure_is_from": "OQMD"}, {"formula": "PtO2", "space_group": "Pnnm", "share_of_atoms": 0.083, "formation_energy_eV_per_atom": -0.625, "structure_is_from": "the Materials Project"}, {"formula": "O2", "space_group": "C2/m", "share_of_atoms": 0.028, "formation_energy_eV_per_atom": -0.028, "structure_is_from": "the Materials Project"}], "energy_above_that_mixture_meV_per_atom": 64}, "structure": {"cell": {"a": 4.713, "b": 4.726, "c": 8.171, "alpha": 82.71, "beta": 83.36, "gamma": 60.84}, "sites": [["Ag", "1a", 0, 0, 0], ["Pt", "1h", 0.5, 0.5, 0.5], ["P", "2i", 0.1908, 0.1983, 0.2935], ["O", "2i", 0.1309, 0.5119, 0.6471], ["O", "2i", 0.1968, 0.872, 0.3575], ["O", "2i", 0.2187, 0.2175, 0.1054], ["O", "2i", 0.4864, 0.2103, 0.35]], "relaxed_in": "r²SCAN", "before_relaxation": {"source": "a calculated one from the Alexandria database", "space_group": "R-3", "cell": {"a": 4.756, "c": 23.152}, "sites": [["Ag", "3a", 0, 0, 0], ["Pt", "3b", 0, 0, 0.5], ["P", "6c", 0, 0, 0.2411], ["O", "6c", 0, 0, 0.3067], ["O", "18f", 0.0127, 0.3171, 0.2185]]}}, "notes_on_the_results": {"notes": ["DFT reaches this structure both by itself and after a learned potential has taken the relaxation's first steps. No distortion of lower symmetry was looked for, except any that an order of spins or orbitals brings, so the crystal may be unstable against one.", "The crystal's relaxation began in space group R-3 with 12 atoms in the primitive cell, and didn't keep that symmetry.", "Through its 6 O, Pt shares corners with 6 P. Through its 4 O, P shares corners with 3 Pt. That count leaves out Ag.", "The starting structure's symmetry leaves electrons in a partly filled degenerate level, so strains that split it were tried too, and led to this state.", "Its Fermi level lies about 0.3 eV below a gap of about 2.4 eV, with 1 hole between them for every 12 atoms."]}, "run_times": {"relaxation_and_ground_state": ["The learned potential PET-MAD, first guess at the structure, which DFT may not use (12 atoms): 12 s on 4 vCPUs (Intel Xeon).", "Our DFT code, r²SCAN single point, 5 runs (12 atoms): from 9 s (196 k-points, light settings) to 15 s (196 k-points, spin-polarised, light settings) on 4 vCPUs (AMD EPYC), summing to 59 s.", "Our DFT code, r²SCAN single point, 20 runs (spin-polarised): from 6 s (12 atoms, 256 k-points, light settings) to 42 s (24 atoms, 324 k-points) on 16 vCPUs (AMD EPYC), summing to 5.0 min.", "Our DFT code, r²SCAN relaxation, 5 runs (12 atoms, spin-polarised): from 12 s (648 k-points, 2 steps) to 76 s (256 k-points, 15 steps) on 16 vCPUs (AMD EPYC), summing to 2.2 min.", "Our DFT code, r²SCAN single point with band energies, 2 runs (12 atoms, 594 k-points, spin-polarised): 28 s (bands at 76 k-points) and 40 s (bands at 676 k-points) on 16 vCPUs (AMD EPYC).", "Our DFT code, r²SCAN single point with density of states (12 atoms, 108 k-points, 864-point k-mesh for the density of states, spin-polarised): 17 s on 16 vCPUs (AMD EPYC).", "Our DFT code, r²SCAN+SOC single point with density of states (12 atoms, 108 k-points, 864-point k-mesh for the density of states): 67 s on 16 vCPUs (AMD EPYC).", "Together these used 2.7 vCPU-hours."]}}